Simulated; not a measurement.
{"formula": "La2Pd6Au", "space_group": "P-3m1", "property": "Mössbauer parameters", "of": {"nucleus": "197Au"}, "method": {"name": "r²SCAN", "program": "dft", "known_error": "Those of linear gold(I) were 11 to 38% too small, and those of square-planar gold(III) up to 1.9 mm/s off, most of all where the measured one is near zero."}, "notes": ["Spin–orbit coupling is left out, which can move the gradients at and beside Au. In our tests it moved some heavy elements' by next to nothing, and Bi's in Bi₂Se₃ by over half.", "The line was fitted to shifts from −1.47 to +2.45 mm/s, so one outside that range may be further off."], "structure": {"cell": {"a": 5.7, "c": 6.282}, "sites": [["La", "2d", "1/3", "2/3", 0.1831], ["Pd", "6i", 0.1741, 0.8259, 0.6721], ["Au", "1a", 0, 0, 0]], "relaxed_in": "r²SCAN", "starting_structure": "a calculated one from the Alexandria database"}, "values": {"sites": {"Au": {"isomer_shift_mm_per_s": null, "quadrupole_splitting_mm_per_s": -2.2, "Vzz_1e21_V_per_m2": -20.7, "asymmetry": 0, "Vzz_axis": "along c"}}}, "ground_state": {"method": "r²SCAN", "program": "dft", "energy_above_hull_meV_per_atom": 62, "magnetic_order": "none"}, "notes_on_the_results": {"notes": ["The parameters are for atoms at rest. Velocities are for the γ ray of 77.3 keV. The splitting has the sign of eQVzz, for the ground level's tabulated quadrupole moment Q of +547 mb (Stone, IAEA, INDC(NDS)-0833, 2021).", "At Au the isomer shift comes out as +3.87 mm/s.", "By Löwdin's projections in the DFT code, Au's d orbitals hold 9.67 electrons, and dxy + dx²−y² − (dxz + dyz)/2 − dz² is +0.04, with z along the axis of Vzz. These counts move charge from anions to cations, so they compare only between sites with like neighbours, and to about 0.03 electron. A positive imbalance makes Vzz more positive, but uneven p orbitals, which aren't counted, often outweigh it.", "The isomer shift is against a source in Pt, from the density at the nucleus by a straight line that is fitted to the measured shifts of 12 sites. It misses those by nearly a fifth of their range, so the shift isn't given as a value."]}, "run_times": {"this_property": ["r²SCAN single point with electric field gradients (9 atoms, 2,925 k-points): 3.5 min on 4 vCPUs (Intel Xeon).", "r²SCAN single point with electric field gradients on a coarser k-mesh as a check (9 atoms, 1,152 k-points): 1.8 min on 4 vCPUs (Intel Xeon).", "r²SCAN single point (9 atoms, 600 k-points): 45 s on 4 vCPUs (Intel Xeon).", "Together these used 24 vCPU-minutes."]}}